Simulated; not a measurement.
{"formula": "MnS", "space_group": "Fm-3m", "property": "relaxed structure and ground state", "method": {"name": "r²SCAN", "program": "ABINIT 10.8.3", "in_general": "The crystal is relaxed with density functional theory in ABINIT, a plane-wave PAW code, using r²SCAN, a meta-GGA functional, with spin. DFT starts from a learned potential's guess (PET-MAD or PET-OMat) where that lies near the starting structure, and from the starting structure too where the guess goes far. A few collinear magnetic orders are tried wherever a moment survives, and the relaxation keeps the starting symmetry unless such an order lowers it. All this is at 0 K, for perfectly ordered crystals, without zero-point energy, spin–orbit coupling, a Hubbard U or long-range dispersion forces. ABINIT's PAW files are the JTH set, which was made with PBE."}, "values": {"volume_Å3_per_atom": 17.31, "density_g_per_cm3": 4.17, "formation_energy_eV_per_atom": -1.082, "band_gap_eV": 1.72, "least_direct_gap_eV": 2.15, "magnetic_order": "antiferromagnetic", "net_spin_moment_μB_per_formula_unit": 0.0, "largest_atomic_spin_moment_μB": 4.31}, "structure": {"cell": {"a": 5.174}, "sites": [["Mn", "4a", 0, 0, 0], ["S", "4b", 0.5, 0.5, 0.5]], "relaxed_in": "r²SCAN", "starting_structure": "a measured one from the Crystallography Open Database", "before_relaxation": {"space_group": "Fm-3m", "cell": {"a": 5.224}, "sites": [["Mn", "4a", 0, 0, 0], ["S", "4b", 0.5, 0.5, 0.5]]}}, "measured": ["Measured at an unlisted temperature: a = 5.224 Å (Wyckoff, Crystal Structures, volume 1, 1963; COD 9008675). The relaxed volume is 2.8% smaller."], "notes_on_the_results": {"notes": ["Relaxed MnS: space group Fm-3m, 2 atoms in the primitive cell, 17.31 Å³ per atom, 4.17 g/cm³", "Neighbours: Mn has 6 S at 2.59 Å [MnS₆ octahedron]. S has 6 Mn at 2.59 Å. The shortest Mn–Mn distance is 3.66 Å.", "DFT ends in this structure both from the starting structure and from a learned potential's guess.", "Formation energy: −1.082 eV per atom, from antiferromagnetic δ-Mn (space group Im-3m, lower in r²SCAN than its usual form) and orthorhombic S₈ (space group Fddd).", "Magnetism: antiferromagnetic, with no net moment. Spins are opposed in half of the Mn–Mn pairs at 3.66 Å and in all at 5.17 Å. The spins form alternating (111) layers, 3.0 Å apart. The pairs that S bridges at over 140° are Mn–S–Mn at 5.17 Å (180°), all opposed. The moments within atomic spheres, whose radii are about 0.4 of each atom's shortest bond and so grow with it, are Mn ±4.31 μB.", "This is the lowest state found from five collinear starts. On the structure relaxed from parallel spins, rougher runs with fewer k-points give the states these energies in meV per Mn, by the share of Mn–Mn pairs that are opposed: this order (half at 3.69 Å and all at 5.22 Å), −111; 2/3 at 3.69 Å and 1/3 at 5.22 Å, −68; 1/3 at 3.69 Å and 1/3 at 5.22 Å, −58; 2/3 at 3.69 Å and none at 5.22 Å, −30; parallel, 0. With each relaxed and with the full k-points, this state lies 114 meV per Mn below parallel spins. In the list, the state at 0 is a metal.", "This order strains the crystal by up to 0.4%, which is averaged out in the structure above.", "Band gap (r²SCAN): 1.72 eV, indirect. The least direct gap is 2.15 eV. That is in the zone of the magnetic cell, which is twice as large as the crystal's primitive cell and folds its bands."]}, "run_times": {"this_calculation": ["ABINIT, r²SCAN single point, 11 runs (spin-polarised): from 48 s (2 atoms, 6×6×6 k-mesh, light settings) to 67 min (8 atoms, 432 k-points, light settings) on 16 vCPUs, summing to 99 min.", "The learned potential PET-OMat, finite-difference Hessian to precondition DFT's relaxation, 4 runs: from 8 s to 9 s (both of those: 2 atoms) on 4 vCPUs (Intel Xeon), summing to 33 s.", "ABINIT, r²SCAN relaxation, 4 runs (spin-polarised, 3 steps): from 2.2 min (2 atoms, 5×5×5 k-mesh) to 5.5 min (4 atoms, 64 k-points) on 16 vCPUs, summing to 15 min.", "ABINIT, r²SCAN single point with band energies (4 atoms, 256 k-points, bands at 106 k-points, spin-polarised): 4.5 min on 16 vCPUs (Intel Xeon).", "Together these used 32 vCPU-hours."]}}